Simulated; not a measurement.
{"material": "amorphous ZrO₂", "defect": "P in place of Zr", "method": "These results are calculated by density functional theory, in the hybrid HSE06 unless a key names another functional. The film is modelled by 6 periodic cells, with no surface, which were chosen from 12 for a low energy and a wide gap. First the learned potential PET-MAD-S 1.6 quenched them from the melt at about 70 K/ps, with springs to keep hot anions from pairing. r²SCAN then aged each by keeping whichever of over 100 local disturbances lowered it, and r²SCAN+rVV10 relaxed it to zero stress. Plain r²SCAN then relaxed its atoms once more. Each site is a random Zr atom of a cell. The film only relaxes about the defect, and isn't melted or annealed with it, so an impurity that was there during growth may be bonded otherwise. Our plane-wave PAW DFT code relaxed each charge at fixed volume and spin, first in r²SCAN (500 eV) from distorted starts and from the neighbouring charges' structures, and then in HSE06 (450 eV) from the best of those, at Γ. Spin–orbit coupling and zero-point motion are left out. Charged cells have Kumagai and Oba's correction, and vertical levels that of Gake et al., both in our own code, with the film's dielectric constants from perturbation theory in r²SCAN, at Γ in one to three of its cells.", "known_error": "In our tests, mostly on vacancies, H and main-group guests in oxides and nitrides, a site's thermodynamic level in HSE06 moved by 0.05 eV in VASP at the same structures (root mean square), by 0.2 in a cell four times as large, and by 0.2 with 60% more starts, which moved a mean of six sites by 0.1. Most hardly moved, and a few by 1 eV or more. Those starts moved HSE06's vertical levels by 0.4 eV, and formation energies in both HSE06 and r²SCAN by 0.2, apart from two sites in Si₃N₄. Where we compared them, HSE06's gaps of such cells lay from about 1.5 eV under measured ones (SiO₂ and AlN) to about 1 over (Nb₂O₅), so whether a level near an edge is in a real film's gap isn't settled.", "check_against_measurements": "In HSE06, eleven vertical levels in amorphous oxides were 0.9 eV from measured absorption, photoemission and detrapping energies (root mean square), which misses our bar of 0.6, though an absorption also has the attraction that these leave out. The error in a change was 1.2 eV, against 2.1 for predicting none. HSE06's thermodynamic levels in two silicate glasses failed against redox potentials in melts: under 80% of pairs were in order, and changes were worse than predicting none. A melt compensates each charge and these cells don't, and the errors follow the defect's charge, by about 1 eV for each unit.", "definitions": "A level is the Fermi level at which two relaxed charges are equal in energy, whatever barrier lies between them. A vertical level keeps the atoms of its first charge, and has no attraction between electron and hole. Each method's edges are its own highest filled and lowest empty levels of the same cell with nothing added. They can be tail states, and they and the film's own traps can lie on the miscoordinated atoms that a fast quench leaves. U is the level at which a charge gains an electron less that at which it loses one. It is given only at sites where every carrier is on or beside the defect, and the spin on the P changes in both steps with no bond between anions made or broken, so its mean needn't be the difference of the mean levels. A carrier counts as spread if under about half of it lies in a sphere of 15 atoms' volume. So small a cell can't hold a shallow, hydrogen-like state. A state with no unpaired electron is spin-restricted. Each method has its own state of each charge, which is the lowest that it found, except that one with a spread carrier has to be 0.7 eV lower to count, and one with a carrier trapped elsewhere 0.5 eV. Charges that weren't tried can be lower, as the film itself can trap further carriers. A bond is any contact within 0.45 Å of the covalent radii's sum that no third atom bridges at over 80°. Formation energies have the Fermi level at the method's own valence edge, and exchange atoms with black P and ω-Zr. They leave out what the glass itself gained, where undoing the defect shows a gain. If the P held all the change, its formal valence would be the charge plus 4. An atom's spin or share is that in its Voronoi cell.", "charges_tried": ["+1", "0", "−1"], "site": "4 of 6", "place_angstrom": [5.48, 6.19, 1.32], "bonds_of_the_Zr_that_was_there_in_r2scan": "O at 2.01, O at 2.05, O at 2.08, O at 2.14, O at 2.16, O at 2.17 Å", "the_host_cells_atoms_by_number_of_bonds_in_r2scan": {"O": {"2": 1, "3": 39, "4": 31, "5": 1}, "Zr": {"5": 1, "6": 10, "7": 18, "8": 6, "9": 1}}, "structure_before_relaxing_made_from_the_r2scan_host": {"lattice_angstrom": [[11.041, -0.107, 0.122], [-0.105, 10.782, 0.028], [0.122, 0.026, 10.953]], "positions_angstrom": {"O1": [5.51, 8.08, 8.32], "O2": [8.86, 9.59, 6.84], "O3": [7.61, 2.28, 3.08], "O4": [1.16, 2.98, 8.62], "O5": [11.15, 0.5, 3.02], "O6": [10.38, 8.75, 3.16], "O7": [1.52, 3.02, 2.98], "O8": [6.47, 6.99, 5.69], "O9": [3.62, 4.67, 4.07], "O10": [1.68, 5.75, 6.64], "O11": [10.13, 2.62, 3.97], "O12": [0.01, 10.02, 5.31], "O13": [8.97, 2.96, 6.81], "O14": [3.44, 6.19, 1.74], "O15": [5.95, 10.81, 1.0], "O16": [10.96, 1.45, 0.61], "O17": [1.36, 7.7, 2.43], "O18": [6.65, 10.37, 7.87], "O19": [3.98, 9.47, 10.57], "O20": [6.3, 4.5, 7.44], "O21": [0.98, 7.93, 10.6], "O22": [0.72, 5.46, 1.34], "O23": [4.55, 5.43, 10.55], "O24": [4.47, 9.23, 6.11], "O25": [5.47, 8.26, 1.84], "O26": [9.02, 11.32, 9.09], "O27": [6.74, 1.75, 6.03], "O28": [7.2, 5.17, 1.77], "O29": [3.93, 6.95, 5.13], "O30": [5.68, 6.32, 3.46], "O31": [2.52, 0.99, 10.52], "O32": [7.64, -1.32, 10.39], "O33": [5.76, 2.84, 0.75], "O34": [9.82, 8.29, 8.94], "O35": [1.56, 7.88, 5.03], "O36": [2.75, 9.08, 8.3], "O37": [1.91, 10.08, 1.52], "O38": [4.08, 3.5, 6.29], "O39": [7.22, 4.72, 9.86], "O40": [0.88, 5.55, 4.19], "O41": [8.94, 8.22, 0.98], "O42": [7.56, 8.13, 3.37], "O43": [6.88, 9.59, 5.28], "O44": [6.84, 4.45, 4.73], "O45": [9.06, 0.79, 5.12], "O46": [0.67, 7.89, 7.31], "O47": [8.34, 10.53, 2.71], "O48": [5.5, -0.41, 3.36], "O49": [9.83, 6.15, 10.54], "O50": [5.21, 0.97, 9.47], "O51": [3.99, 3.34, 8.91], "O52": [4.86, 1.91, 4.15], "O53": [9.47, 3.35, 9.7], "O54": [9.57, 6.08, 2.7], "O55": [1.84, 5.56, 9.3], "O56": [7.26, 2.23, 8.6], "O57": [9.19, 7.46, 5.36], "O58": [6.47, 7.07, 10.67], "O59": [8.13, 1.59, 0.54], "O60": [2.18, 0.72, 4.27], "O61": [10.13, 5.5, 7.65], "O62": [3.83, 1.21, 1.72], "O63": [4.37, 0.84, 7.04], "O64": [9.39, 4.86, 4.84], "O65": [3.43, 8.74, 3.34], "O66": [2.5, 3.34, 0.59], "O67": [1.54, 2.87, 5.88], "O68": [10.7, 0.94, 7.19], "O69": [9.55, 3.51, 1.63], "O70": [7.68, 6.7, 8.24], "O71": [0.52, 10.59, 9.18], "O72": [4.08, 5.98, 7.49], "Zr73": [10.72, 9.62, 7.65], "Zr74": [2.8, 7.58, 6.77], "Zr75": [7.3, 9.25, 1.59], "Zr76": [3.0, 2.78, 4.47], "Zr77": [8.45, 4.33, 8.25], "Zr78": [0.15, 6.69, 9.0], "Zr79": [5.44, 2.51, 7.7], "Zr80": [7.26, 0.61, 10.04], "Zr81": [8.38, 7.53, 10.12], "Zr82": [1.66, 1.44, 1.62], "Zr83": [7.89, 3.7, 0.48], "Zr84": [10.78, 4.38, 3.03], "Zr85": [10.85, 1.71, 9.5], "Zr86": [5.32, 11.05, 5.41], "Zr87": [4.04, 9.83, 1.67], "Zr88": [5.87, 1.57, 2.38], "Zr89": [5.1, 5.24, 5.52], "Zr90": [5.41, 8.26, 4.19], "Zr91": [10.85, 6.29, 5.84], "Zr92": [1.23, 9.45, 3.61], "Zr93": [1.96, 9.71, 10.28], "Zr94": [7.88, 6.15, 3.91], "Zr95": [2.4, 4.1, 7.58], "Zr96": [9.0, 9.47, 4.52], "Zr97": [2.4, 5.25, 0.23], "Zr98": [2.59, 6.54, 3.58], "Zr99": [8.26, 3.01, 4.91], "Zr100": [0.26, 1.38, 5.06], "Zr101": [9.49, 1.45, 2.2], "Zr102": [7.15, 8.35, 7.05], "Zr103": [4.1, 2.28, 10.67], "Zr104": [10.69, 7.28, 1.55], "Zr105": [8.44, 0.9, 7.16], "Zr106": [4.62, 9.93, 8.41], "Zr107": [5.67, 6.0, 8.92], "P108": [5.48, 6.19, 1.32]}}, "gap_in_hse06_ev": 4.98, "gap_in_r2scan_ev": 3.82, "levels": [{"charges": "+1/0", "above_valence_edge_in_hse06_ev": 4.68, "below_conduction_edge_in_hse06_ev": 0.3, "above_valence_edge_in_r2scan_ev": 3.83}, {"charges": "0/−1", "above_valence_edge_in_hse06_ev": 2.95, "below_conduction_edge_in_hse06_ev": 2.03, "above_valence_edge_in_r2scan_ev": 2.21}, {"charges": "+1/−1", "above_valence_edge_in_hse06_ev": 3.81, "below_conduction_edge_in_hse06_ev": 1.17, "above_valence_edge_in_r2scan_ev": 3.02}], "vertical_levels": [{"from_charge": "0", "to_charge": "+1", "above_valence_edge_in_hse06_ev": 0.96, "below_conduction_edge_in_hse06_ev": 4.01}, {"from_charge": "0", "to_charge": "−1", "above_valence_edge_in_hse06_ev": 4.5, "below_conduction_edge_in_hse06_ev": 0.48}, {"from_charge": "−1", "to_charge": "0", "above_valence_edge_in_hse06_ev": 1.44, "below_conduction_edge_in_hse06_ev": 3.54}], "u_by_charge_in_hse06_ev": {"0": -1.73}, "states_in_hse06": [{"charge": "+1", "unpaired_electrons": 0, "lowest_of_the_charges_tried_at_fermi_levels": "below 3.81 eV", "formation_energy_in_r2scan_ev": 3.04, "correction_included_in_hse06_ev": -0.14, "bonds_of_the_added_P": "O at 1.53, O at 1.56, O at 1.57, O at 1.58 Å", "unpaired_electrons_tried_in_either_method": [0], "starts": {"HSE06": 1, "r²SCAN": 7}, "largest_force_ev_per_angstrom": 0.03, "relaxed_positions_of_atoms_that_moved_over_0.15_angstrom": {"O3": [7.54, 2.16, 3.15], "O14": [4.16, 6.13, 1.72], "O16": [10.93, 1.61, 0.72], "O17": [1.52, 7.68, 2.31], "O23": [4.4, 5.91, 10.15], "O25": [5.43, 8.5, 2.1], "O28": [6.27, 4.59, 1.6], "O29": [4.04, 6.99, 4.98], "O30": [6.0, 6.34, 3.28], "O31": [2.36, 1.05, 10.57], "O32": [7.49, -1.47, 10.38], "O33": [5.87, 2.46, 0.39], "O39": [7.37, 5.02, 9.88], "O41": [9.07, 8.29, 0.9], "O44": [6.96, 4.55, 4.78], "O48": [5.4, -0.23, 3.43], "O55": [1.79, 5.42, 9.3], "O57": [9.36, 7.47, 5.37], "O58": [6.74, 6.89, 11.78], "O65": [3.38, 8.86, 3.41], "O66": [2.79, 3.59, 0.55], "O69": [9.25, 3.6, 1.7], "O70": [7.58, 6.96, 8.28], "O72": [4.18, 6.06, 7.27], "Zr83": [7.77, 3.59, 0.35], "Zr94": [8.1, 6.29, 4.23], "Zr97": [2.58, 5.45, 0.15], "Zr102": [7.0, 8.52, 7.06], "Zr107": [5.64, 6.07, 8.72], "P108": [5.73, 6.01, 1.77]}}, {"charge": "0", "unpaired_electrons": 1, "carriers": "on or beside the defect", "formation_energy_in_r2scan_ev": 6.87, "bonds_of_the_added_P": "O at 1.53, O at 1.56, O at 1.57 Å", "atoms_with_most_spin": [{"atom": "P108", "spin": 0.55}, {"atom": "O28", "spin": 0.11, "from_the_added_atom_angstrom": 1.5, "bonds": "P at 1.53, Zr at 2.10 Å"}], "other_minima": [{"uncorrected_energy_over_this_in_hse06_ev": -0.42, "unpaired_electrons": 1, "carriers": "some trapped elsewhere in the film"}], "unpaired_electrons_tried_in_either_method": [1], "starts": {"HSE06": 2, "r²SCAN": 16}, "largest_force_ev_per_angstrom": 0.035, "relaxed_positions_of_atoms_that_moved_over_0.15_angstrom": {"O23": [4.49, 5.75, 10.26], "O25": [5.47, 8.44, 2.02], "O28": [6.89, 4.63, 1.74], "O29": [4.05, 6.96, 4.96], "O30": [6.01, 6.33, 3.21], "O32": [7.48, -1.49, 10.35], "O33": [5.86, 2.57, 0.52], "O39": [7.36, 4.94, 9.87], "O41": [9.17, 8.43, 0.83], "O48": [5.42, -0.31, 3.43], "O58": [7.15, 6.96, 11.83], "O59": [8.23, 1.47, 0.48], "O66": [2.67, 3.42, 0.6], "O70": [7.62, 6.87, 8.27], "O72": [4.16, 6.02, 7.31], "Zr83": [7.91, 3.51, 0.29], "Zr94": [8.1, 6.27, 4.24], "Zr97": [2.56, 5.35, 0.24], "Zr102": [7.02, 8.46, 7.06], "Zr107": [5.62, 6.0, 8.77], "P108": [6.12, 5.96, 1.69]}}, {"charge": "−1", "unpaired_electrons": 0, "carriers": "on or beside the defect", "lowest_of_the_charges_tried_at_fermi_levels": "above 3.81 eV", "formation_energy_in_r2scan_ev": 9.09, "correction_included_in_hse06_ev": 0.28, "bonds_of_the_added_P": "O at 1.61, O at 1.66, O at 1.67 Å", "unpaired_electrons_tried_in_either_method": [0, 2], "starts": {"HSE06": 1, "r²SCAN": 26}, "largest_force_ev_per_angstrom": 0.028, "relaxed_positions_of_atoms_that_moved_over_0.15_angstrom": {"O14": [3.35, 6.32, 1.71], "O23": [4.36, 5.85, 10.16], "O25": [5.44, 8.45, 2.01], "O28": [7.31, 4.8, 1.93], "O29": [4.02, 6.96, 4.95], "O30": [5.99, 6.32, 3.22], "O32": [7.47, -1.48, 10.33], "O33": [5.86, 2.69, 0.63], "O39": [7.34, 4.93, 9.92], "O41": [9.18, 8.45, 0.81], "O48": [5.41, -0.31, 3.43], "O58": [7.15, 7.0, 11.83], "O66": [2.65, 3.43, 0.59], "O70": [7.61, 6.84, 8.28], "O72": [4.14, 6.01, 7.28], "Zr75": [7.34, 9.1, 1.55], "Zr83": [7.93, 3.57, 0.38], "Zr94": [8.04, 6.21, 4.11], "Zr97": [2.53, 5.37, 0.23], "Zr107": [5.59, 6.0, 8.75], "P108": [6.1, 5.82, 1.64]}}]}